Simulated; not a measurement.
{"formula": "Ti5Sn3O", "space_group": "P6_3/mcm", "property": "electric field gradients and quadrupole couplings", "method": {"name": "r²SCAN", "program": "dft", "known_error": "In our tests on 74 crystals, 83 quadrupole couplings of various elements lay typically 10% from the measured ones, and within 25% four times in five, though small ones can be far off."}, "notes": ["The gradients are for atoms at rest. Vzz is the tensor's principal value of largest size. A coupling is the size of eQVzz/h, for the isotope's tabulated quadrupole moment Q (Stone, IAEA, INDC(NDS)-0833, 2021). A site's number counts its element's sites in the structure's order.", "Spin–orbit coupling is left out, which can move the gradients at and beside Sn. In our tests it moved some heavy elements' by next to nothing, and Bi's in Bi₂Se₃ by over half."], "caution": "Some of these results are doubtful; see the notes after them.", "structure": {"cell": {"a": 8.007, "c": 5.391}, "sites": [["Ti", "4d", "1/3", "2/3", 0], ["Ti", "6g", 0.2205, 0, 0.25], ["Sn", "6g", 0.5962, 0, 0.25], ["O", "2b", 0, 0, 0]], "relaxed_in": "r²SCAN", "starting_structure": "a calculated one from the Alexandria database"}, "values": {"sites": {"Ti1": {"Vzz_1e21_V_per_m2": -3.83, "asymmetry": 0.0, "Vzz_axis": "along c (towards a neighbouring Ti)", "isotope": "49Ti", "quadrupole_coupling_size_MHz": 22.9, "highest_NQR_line_MHz": 4.9}, "Ti2": {"Vzz_1e21_V_per_m2": -2.21, "asymmetry": 0.22, "Vzz_axis": "at right angles to c", "isotope": "49Ti", "quadrupole_coupling_size_MHz": 13.2, "highest_NQR_line_MHz": 2.82}, "Sn": {"Vzz_1e21_V_per_m2": -15.8, "asymmetry": 0.77}, "O": {"Vzz_1e21_V_per_m2": -0.87, "asymmetry": 0.0, "isotope": "17O", "quadrupole_coupling_size_MHz": 0.54, "highest_NQR_line_MHz": 0.162}}}, "ground_state": {"method": "r²SCAN", "program": "dft", "energy_above_hull_meV_per_atom": 13, "magnetic_order": "none"}, "notes_on_the_results": {"notes": ["At Sn and O, a coarser mesh of k-points may change the gradient by up to a quarter, or by 0.04 × 10²¹ V/m² where it is small."]}, "run_times": {"this_property": ["r²SCAN single point with electric field gradients (18 atoms, 768 k-points): 12 s on 16 vCPUs (AMD EPYC).", "r²SCAN single point with electric field gradients (18 atoms, 324 k-points): 31 s on 4 vCPUs (AMD EPYC).", "Together these used 5.3 vCPU-minutes."]}}